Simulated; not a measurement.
{"formula": "ZnGaAlO4", "space_group": "Imma", "property": "point defect", "of": {"defect": "F on O's site", "site": ["O", "8h", 0, 0.0309, 0.2414]}, "method": {"name": "HSE06 supercell at one k-point, with the atoms held where r²SCAN left them after a search in PBEsol, and corrected for its size", "program": "VASP 6.6.1, with our DFT code for the band gap and the permittivities, and pydefect 0.10.1 for the correction"}, "notes": ["Charges from +1 to −1 were calculated, in a supercell of 84 atoms whose images lie 10.0 Å apart. There, at one mean-value k-point, away from Γ, VASP relaxed twelve defect structures with PBEsol, and then, with r²SCAN, the best at each charge that the defect held. A relaxation stops, often at its first step in the second functional, once it is predicted to gain under 4 meV more in the first or 8 meV in the second, and that gain is counted. One that runs out of steps may have up to 50 meV left. The size correction (after Kumagai and Oba) uses a static permittivity of 9.4 to 9.7 by axis. Of two sites it is on the one that is lowest at a charge of +1, by 0.01 eV in PBEsol. Its other charges were started only there, and on another site its levels may differ.", "Only the nearest neighbours are listed, so longer bonds may be left out.", "The remaining notes are on the crystal's structure and ground state.", "The gap in r²SCAN is typically 20 to 30% too narrow, by our tests."], "caution": "Some of these results are doubtful; see the notes after them.", "values": {"host_band_gap_eV": 5.1, "stable_charges": [1, 0], "transition_levels": [{"charges": "+1/0", "above_valence_band_eV": 5.05, "below_conduction_band_eV": 0.05, "kind": "shallow donor"}]}, "structure": {"cell": {"a": 5.76, "b": 5.835, "c": 8.22}, "sites": [["Zn", "4e", 0, 0.25, 0.6266], ["Ga", "4a", 0, 0, 0], ["Al", "4c", 0.25, 0.25, 0.25], ["O", "8h", 0, 0.0309, 0.2414], ["O", "8i", 0.2298, 0.25, 0.0176]], "relaxed_in": "r²SCAN", "starting_structure": "a calculated one from the Alexandria database"}, "ground_state": {"method": "r²SCAN", "program": "our DFT code", "energy_above_hull_meV_per_atom": 8, "magnetic_order": "none"}, "notes_on_the_results": {"notes": ["VASP then ran HSE06 on two of the defect's structures and on the perfect cell, with the atoms held. Those are the states that were stable in r²SCAN or might become so, and the hybrid hasn't tested any other charge. The valence-band top is the perfect cell's highest level, moved by r²SCAN's step from its k-point to the true top, and the gap of 5.1 eV is HSE06's by our DFT code.", "As the Fermi level rises through the gap, the defect's charge goes from +1 to 0. (+1/0) is shallow: no deeper state of its electron was found, and a hydrogen-like model with a calculated band mass of 0.32 free-electron masses binds it by roughly 0.047 eV. No negative state was found to be stable in the gap.", "Counting from the valence-band top, the study from r²SCAN's energies, in the same gap, has (+1/0) shallow, about 0.047 eV from the conduction-band bottom by a hydrogen-like model.", "At a charge of +1, it has 2 Al at 2.05 to 2.09 Å, 1 Zn at 2.15 Å and 1 Ga at 2.20 Å, where O had 2 Al at 1.93 Å, 1 Zn at 1.97 Å and 1 Ga at 1.99 Å.", "In HSE06 some of the charge is in a band at a charge of 0, so that state is left out.", "At a charge of −1 the extra electrons spread widely from each of the search's usual starting structures that settled in PBEsol, whose conduction band lies too low. So four distorted starting structures were relaxed again at a k-point where that band lies 0.92 eV higher. The lowest structure that kept those electrons localised was relaxed in r²SCAN at the usual k-point, and kept them there too.", "These further numbers aren't settled. A state at a charge of 0 isn't counted, since some of the charge is in a band. If it is counted, then by HSE06's own states, at +1 and 0, (+1/0) lies 0.54 eV inside the conduction band. The energy of so spread an electron depends on the cell. At its one k-point, the perfect crystal's lowest empty level lies 0.99 eV above the conduction-band bottom, and the electron gains up to 0.16 eV by exchange with itself.", "A shallow level's depth isn't the hybrid's own, since the model takes its mass and permittivity from the study in r²SCAN. HSE06 often makes so wide a gap too narrow, by a few tenths of an eV or, in the widest, by over 2 eV, so levels may lie further from one edge or both than is given, and one just inside the true gap may be missed."], "on_the_method": {"known_error": "Twenty donors' levels were 0.13 eV from measured ones on average, but the eight deeper than 0.1 eV were 0.3 off and the worst 1.2."}}, "run_times": {"this_property": ["Our DFT code, r²SCAN single point (14 atoms, 4×4×4 k-mesh): 5 s on 4 vCPUs (Intel Xeon 6975P-C).", "Our DFT code, HSE06 single point with band energies (14 atoms, 48 k-points, bands at 2 k-points): 25 s on 16 vCPUs (Intel Xeon).", "Our DFT code, r²SCAN single point with band energies (14 atoms, 5×5×5 k-mesh, bands at 4 k-points): 9 s on 4 vCPUs (Intel Xeon 6975P-C).", "Our DFT code, r²SCAN DFPT Γ-point phonons, permittivity and Born charges with their ground state (14 atoms, 4×4×4 k-mesh, further k-points of its own for the field's response): 63 s on 4 vCPUs (Intel Xeon 6975P-C).", "pydefect, finite-size charge corrections, 16 runs: 1 to 3 s each on 4 vCPUs (AMD EPYC), summing to 38 s.", "Its runs, timed or not, include those on the perfect crystal, and the semilocal search for the defect's structures."]}}